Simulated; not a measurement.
{"material": "amorphous SiO₂/largely crystalline HfO₂ with an oxide layer of 50% Li and 50% Mg", "family": "dipole layers between amorphous silica and largely crystalline hafnia", "design": {"dopant": "Li", "codopant": "Mg", "share": 50}, "added_cations_1e14_per_cm2": {"Li": 3.63, "Mg": 3.63}, "method": "Learned potentials made this structure. NEP89 quenched the two films, and PET-MAD relaxed them, and then, with every mass set to 25 u, melted the middle of the stack at 5000 K, held it at 3200 K for 4.5 ps, cooled it to 1400 K in 9 ps and then to 100 K, and relaxed it. r²SCAN at 500 eV (PAW, Γ point, dipole correction) then relaxed it for up to 12 steps, towards 0.12 eV/Å. Atoms tagged 0 stayed where the potentials put them, and those tagged 2 moved as one body. The undoped stacks' and crystalline oxides' values were calculated beforehand in the DFT code, with the same PAW files. A threshold shift is the vacuum step of a blank, which is the same stack with a layer of HfO₂, less this stack's.", "check_against_measurements": "This method missed its check: for six elements, differences between mean shifts were 0.32 V off, where 0.25 was allowed and predicting no change gives 0.44. That supports a large change's direction, and not its size. The other quantities are unchecked. No measured shift was compared for Li.", "limits": "There is no silicon channel, gate metal or fixed charge, and the layer was put at the interface by hand. The potentials have no explicit long-range electrostatics. PET-MAD's energies favour large dipoles more than r²SCAN's do, so it probably exaggerates differences between layers. The slab's free faces can set its gap. The melt's height is fixed by an assumed volume for each oxide, which the added thickness mostly repeats.", "note": "This is one small glass. Its step scatters from glass to glass by 0.6 to 1.2 V, depending on the layer, so only the mean of many is a prediction. A state's shares are as the DFT code divides it among the atoms, and another division would give other shares.", "zero_of_the_shifts": "The blank only adds HfO₂ to HfO₂, which should shift nothing, yet its vacuum step lies 0.26 ± 0.05 V from that of the stack with no layer, for an unknown cause. So the zero of these shifts is unsure by about that much, and those from the blank were mostly more negative than the measured ones.", "threshold_shift_of_all_cells_V": {"mean": -0.678, "standard_error": 0.085, "cells": 128, "mean_from_the_stack_with_no_layer": -0.414}, "r2SCAN": {"vacuum_step_hafnia_less_silica_eV": -0.245, "slab_gap_eV": 3.756, "highest_filled_state_shares": {"Si": 0.04, "O": 0.95, "Hf": 0.0, "Li": 0.0, "Mg": 0.01}, "lowest_empty_state_shares": {"Si": 0.02, "O": 0.46, "Hf": 0.49, "Li": 0.0, "Mg": 0.03}, "threshold_shift_V": -1.381, "largest_force_left_eV_per_angstrom": 0.076, "dopants": {"Li": {"effective_coordination_number": 2.87, "oxygen_bond_angstrom": 1.955, "share_of_its_oxygens_on_Si": 0.64, "share_of_its_oxygens_on_Hf": 0.45}, "Mg": {"effective_coordination_number": 4.27, "oxygen_bond_angstrom": 2.036, "share_of_its_oxygens_on_Si": 0.5, "share_of_its_oxygens_on_Hf": 0.67}}, "Si_O_Si_bridges": 40, "oxygens_on_one_Si": 16, "O_O_bonds": 0}, "structure_from_the_learned_potentials": {"cell_angstrom": [10.5, 10.5, 28.0], "elements": "Si Si O O Si O O Si O Si Si Si O O O O Si Si O O O O Si O O O O O Si O Si O O O O O Si O Si O Si O O O O O O O O O Si O Si Si Si Si O Si O O O O O Si Si O O O O O O Si O O O O O O Hf O O O O O Hf O O Hf O Hf O O Hf O O O Hf Hf O Hf Hf O O Hf O O O O Hf Hf O Hf Hf Hf O O O O Hf O O O O O O O Hf O Hf Hf O O Hf O O O O Hf Hf Hf O Hf O O O O Li O O O Li Mg Mg Mg Mg Li O Li", "tags": "10011110111001011101001010100101101010011100011111101000111000010011101011221221211222222111112112122221121222212121111222111111212221212121112211111111111111", "positions_angstrom": [[5.534, 5.037, 13.823], [10.06, 7.42, 6.446], [2.42, 7.739, 7.585], [3.574, 8.002, 9.955], [8.062, 9.468, 11.039], [0.604, 3.492, 9.54], [6.48, 4.678, 10.596], [6.4, 3.985, 6.993], [4.694, 10.173, 10.55], [4.002, 8.891, 11.346], [9.012, 1.75, 15.535], [7.18, 6.887, 6.14], [9.618, 8.591, 7.498], [2.662, 8.957, 12.271], [2.889, 2.609, 8.509], [10.369, 4.372, 11.817], [1.246, 1.198, 12.013], [7.848, 4.543, 9.768], [6.654, 5.325, 6.05], [10.317, 1.748, 11.464], [2.307, 5.9, 5.789], [6.117, 7.909, 5.41], [5.247, 3.771, 11.083], [0.992, 3.598, 6.983], [4.005, 4.375, 10.182], [8.722, 7.001, 5.581], [8.818, 5.774, 10.265], [6.251, 1.048, 8.557], [8.091, 9.01, 7.863], [5.877, 2.452, 16.828], [3.432, 8.661, 8.435], [9.377, 9.54, 11.864], [0.967, 10.494, 13.058], [0.709, 1.144, 8.43], [3.58, 8.141, 14.907], [4.889, 4.062, 7.562], [10.095, 3.166, 10.779], [2.571, 5.163, 8.263], [4.986, 8.916, 6.035], [6.403, 6.209, 13.173], [1.501, 0.048, 9.342], [0.64, 6.817, 10.775], [0.806, 8.001, 5.542], [0.138, 6.085, 7.207], [6.625, 2.439, 6.412], [7.121, 0.324, 11.076], [5.36, 2.218, 10.71], [9.783, 6.591, 12.964], [5.095, 3.941, 12.68], [8.583, 3.172, 10.215], [6.518, 7.816, 12.895], [2.778, 10.134, 8.428], [9.989, 5.944, 11.516], [1.266, 2.675, 8.318], [3.678, 4.028, 8.629], [6.469, 0.862, 6.932], [7.723, 6.172, 17.0], [3.905, 6.722, 15.519], [7.084, 8.533, 14.206], [7.447, 4.266, 8.192], [7.717, 10.283, 6.876], [4.834, 8.659, 7.641], [3.55, 8.438, 5.348], [5.858, 0.774, 10.175], [1.484, 5.181, 7.038], [7.299, 7.582, 7.626], [2.076, 0.789, 10.684], [8.166, 9.297, 9.406], [0.713, 9.265, 9.76], [5.354, 0.035, 6.007], [6.333, 4.283, 15.004], [2.321, 7.546, 5.97], [1.312, 4.659, 15.06], [5.122, 0.718, 18.84], [3.637, 4.384, 22.601], [6.082, 7.879, 22.649], [7.836, 9.489, 17.016], [6.402, 6.127, 20.837], [7.519, 0.879, 21.116], [8.601, 2.834, 16.733], [3.681, 6.124, 20.64], [9.845, 2.559, 14.418], [5.082, 7.881, 18.823], [8.936, 9.626, 20.64], [7.519, 4.378, 21.123], [8.89, 7.879, 22.597], [3.636, 0.88, 22.592], [2.27, 7.876, 21.118], [6.077, 0.874, 22.641], [1.329, 4.646, 17.221], [1.296, 2.727, 16.785], [2.184, 0.917, 15.23], [1.317, 0.789, 17.245], [7.791, 1.033, 18.918], [8.883, 0.881, 22.593], [5.261, 9.57, 16.927], [1.241, 7.857, 17.233], [10.184, 6.127, 22.226], [2.466, 0.687, 18.887], [2.27, 4.378, 21.123], [4.935, 9.625, 22.22], [6.401, 2.629, 20.834], [1.156, 9.628, 20.838], [6.659, 4.3, 17.081], [0.026, 6.183, 16.79], [6.081, 4.374, 22.652], [2.742, 6.31, 16.712], [8.929, 2.632, 20.64], [4.933, 6.125, 22.228], [2.267, 0.879, 21.121], [3.68, 2.635, 20.642], [9.107, 6.23, 18.466], [7.522, 7.876, 21.122], [1.286, 2.734, 14.571], [1.151, 6.126, 20.831], [5.168, 6.6, 16.541], [2.004, 2.411, 12.775], [7.731, 7.741, 19.025], [9.273, 2.641, 18.655], [8.888, 4.384, 22.598], [3.683, 9.624, 20.636], [1.15, 2.627, 20.831], [7.591, 1.059, 15.142], [2.487, 7.817, 18.912], [2.491, 4.724, 18.851], [9.96, 0.482, 15.983], [2.162, 9.511, 14.407], [10.326, 4.4, 18.567], [10.182, 9.626, 22.227], [3.984, 6.152, 18.577], [0.832, 7.875, 22.648], [0.826, 0.879, 22.65], [4.932, 2.627, 22.227], [5.189, 4.608, 18.345], [0.83, 4.375, 22.648], [10.193, 8.116, 18.373], [3.639, 7.878, 22.591], [3.895, 9.675, 18.526], [10.181, 2.628, 22.225], [6.545, 7.94, 17.378], [4.093, 5.57, 14.41], [6.474, 0.667, 17.401], [6.406, 9.626, 20.829], [8.929, 6.129, 20.64], [10.315, 0.938, 18.553], [0.818, 8.215, 15.148], [6.216, 2.38, 14.863], [5.01, 8.242, 12.404], [2.327, 9.528, 16.913], [7.812, 4.295, 18.889], [2.341, 6.352, 10.096], [0.149, 6.298, 14.646], [0.619, 8.748, 11.655], [8.324, 9.688, 15.054], [9.061, 9.753, 18.66], [4.752, 2.631, 19.06], [7.295, 8.109, 11.505], [10.328, 7.771, 9.29]]}, "structure_after_r2SCAN": {"cell_angstrom": [10.5, 10.5, 28.0], "elements": "Si Si O O Si O O Si O Si Si Si O O O O Si Si O O O O Si O O O O O Si O Si O O O O O Si O Si O Si O O O O O O O O O Si O Si Si Si Si O Si O O O O O Si Si O O O O O O Si O O O O O O Hf O O O O O Hf O O Hf O Hf O O Hf O O O Hf Hf O Hf Hf O O Hf O O O O Hf Hf O Hf Hf Hf O O O O Hf O O O O O O O Hf O Hf Hf O O Hf O O O O Hf Hf Hf O Hf O O O O Li O O O Li Mg Mg Mg Mg Li O Li", "tags": "10011110111001011101001010100101101010011100011111101000111000010011101011221221211222222111112112122221121222212121111222111111212221212121112211111111111111", "positions_angstrom": [[5.445, 5.109, 13.654], [10.06, 7.42, 6.446], [2.42, 7.739, 7.585], [3.564, 7.998, 9.944], [8.036, 9.524, 11.034], [0.592, 3.535, 9.501], [6.449, 4.667, 10.563], [6.4, 3.985, 6.993], [4.668, 10.188, 10.482], [3.961, 8.936, 11.307], [8.89, 1.904, 15.23], [7.18, 6.887, 6.14], [9.618, 8.591, 7.498], [2.614, 9.023, 12.196], [2.889, 2.609, 8.509], [10.343, 4.431, 11.761], [1.286, 1.299, 11.912], [7.824, 4.548, 9.753], [6.654, 5.325, 6.05], [10.338, 1.772, 11.352], [2.307, 5.9, 5.789], [6.117, 7.909, 5.41], [5.212, 3.767, 11.035], [0.992, 3.598, 6.983], [3.974, 4.403, 10.172], [8.722, 7.001, 5.581], [8.778, 5.8, 10.188], [6.251, 1.048, 8.557], [8.091, 9.01, 7.863], [5.728, 2.634, 16.544], [3.432, 8.661, 8.435], [9.283, 9.618, 11.976], [0.976, 10.616, 12.955], [0.709, 1.144, 8.43], [3.53, 8.243, 14.728], [4.889, 4.062, 7.562], [10.083, 3.212, 10.738], [2.571, 5.163, 8.263], [4.986, 8.916, 6.035], [6.289, 6.244, 12.926], [1.517, 0.075, 9.344], [0.592, 6.872, 10.754], [0.806, 8.001, 5.542], [0.138, 6.085, 7.207], [6.625, 2.439, 6.412], [7.087, 0.364, 11.059], [5.308, 2.227, 10.639], [9.584, 6.652, 12.848], [5.04, 3.904, 12.622], [8.564, 3.189, 10.208], [6.468, 7.853, 12.825], [2.778, 10.134, 8.428], [9.917, 5.99, 11.441], [1.266, 2.675, 8.318], [3.678, 4.028, 8.629], [6.469, 0.862, 6.932], [7.616, 6.336, 16.703], [3.798, 6.8, 15.289], [7.016, 8.483, 14.197], [7.447, 4.266, 8.192], [7.717, 10.283, 6.876], [4.834, 8.659, 7.641], [3.55, 8.438, 5.348], [5.828, 0.785, 10.146], [1.484, 5.181, 7.038], [7.299, 7.582, 7.626], [2.148, 0.866, 10.62], [8.205, 9.328, 9.405], [0.679, 9.342, 9.813], [5.354, 0.035, 6.007], [6.311, 4.429, 14.802], [2.321, 7.546, 5.97], [1.225, 4.828, 14.84], [5.004, 0.881, 18.539], [3.483, 4.574, 22.299], [5.929, 8.068, 22.346], [7.73, 9.691, 16.715], [6.248, 6.316, 20.534], [7.365, 1.068, 20.814], [8.464, 2.951, 16.45], [3.528, 6.313, 20.338], [9.727, 2.751, 14.141], [4.948, 8.064, 18.453], [8.782, 9.816, 20.337], [7.366, 4.567, 20.82], [8.736, 8.068, 22.295], [3.482, 1.069, 22.289], [2.117, 8.065, 20.816], [5.924, 1.064, 22.339], [1.182, 4.8, 17.003], [1.035, 2.897, 16.56], [2.154, 1.159, 15.065], [1.18, 0.963, 16.992], [7.644, 1.23, 18.628], [8.73, 1.07, 22.291], [5.14, 9.771, 16.592], [1.113, 8.011, 16.987], [10.03, 6.316, 21.923], [2.346, 0.864, 18.59], [2.117, 4.567, 20.82], [4.782, 9.814, 21.918], [6.247, 2.818, 20.532], [1.002, 9.817, 20.536], [6.497, 4.489, 16.861], [-0.094, 6.351, 16.546], [5.927, 4.563, 22.35], [2.629, 6.444, 16.463], [8.776, 2.821, 20.338], [4.779, 6.314, 21.926], [2.114, 1.068, 20.818], [3.527, 2.824, 20.34], [8.954, 6.414, 18.183], [7.368, 8.066, 20.82], [1.165, 2.915, 14.368], [0.998, 6.315, 20.529], [5.084, 6.645, 16.278], [2.002, 2.557, 12.619], [7.569, 7.932, 18.698], [9.149, 2.803, 18.36], [8.734, 4.574, 22.296], [3.53, 9.814, 20.334], [0.997, 2.816, 20.529], [7.482, 1.204, 14.808], [2.348, 7.993, 18.624], [2.353, 4.89, 18.592], [9.863, 0.644, 15.662], [2.149, 9.672, 14.324], [10.171, 4.586, 18.32], [10.029, 9.815, 21.925], [3.87, 6.322, 18.311], [0.679, 8.064, 22.346], [0.673, 1.068, 22.347], [4.779, 2.816, 21.925], [5.031, 4.748, 18.14], [0.677, 4.564, 22.346], [10.051, 8.301, 18.084], [3.486, 8.067, 22.288], [3.795, 9.854, 18.22], [10.028, 2.817, 21.923], [6.441, 8.123, 16.996], [3.986, 5.652, 14.172], [6.358, 0.856, 17.091], [6.253, 9.815, 20.526], [8.776, 6.318, 20.337], [10.168, 1.09, 18.283], [0.747, 8.344, 14.882], [6.123, 2.548, 14.614], [4.985, 8.372, 12.385], [2.192, 9.689, 16.602], [7.67, 4.47, 18.6], [2.308, 6.342, 10.15], [0.027, 6.432, 14.477], [0.543, 8.829, 11.695], [8.29, 9.839, 14.746], [8.913, 9.931, 18.372], [4.598, 2.777, 18.775], [7.257, 8.164, 11.45], [10.373, 7.841, 9.262]]}, "run_times": ["melt and quench of 2 cells with the learned potential PET-MAD, 64 runs (158 atoms): 2,810 to 4,881 s each on 4 vCPUs (AMD EPYC, Intel Xeon).", "r²SCAN relaxation, 128 runs (158 atoms): 86 to 916 s each on 16 vCPUs (AMD EPYC, Intel Xeon).", "HSE06 single point, 4 runs (158 atoms): 367 to 1,049 s each on 16 vCPUs (AMD EPYC, Intel Xeon)."]}